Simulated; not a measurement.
{"conductor": "Ru (hcp)", "boundary": "(20-21)[1-210] symmetric tilt boundary", "disorientation_deg": 31, "guest": "B", "series": ["The resistance that guests add to the (20-21)[1-210] symmetric tilt boundary of Ru (hcp)", "The resistance that B adds to conductors' grain boundaries"], "method": "Landauer transmission at zero bias between two semi-infinite perfect crystals, from plane-wave PAW DFT in our DFT code, in r²SCAN, PBEsol and LAK (the meta-GGA of Lebeda, Aschebrock and Kümmel), all on one structure. The junction's potential comes from a slab of 87 atoms, with about 15 Å or more of each crystal, k-points that span 38 Å or more, a Gaussian smearing of 0.1 eV and no search for lower electronic states. Each crystal's potential comes from a bulk run of its own. The plane waves fade out smoothly around 450 eV in r²SCAN, 360 eV in PBEsol and 570 eV in LAK. The conductance per area, G, is averaged over the electrons' energies at 300 K, with the atoms at rest, and is summed over 1,125 inequivalent k-points in r²SCAN, which the program refined. With G₁ and G₂ the perfect crystals' ballistic conductances, the specific resistance is 1/G − (1/G₁ + 1/G₂)/2, a formula that takes the arriving electrons' directions to be randomised. 1 fΩ m² is 10⁻¹⁵ Ω m². Those sizes and methods are of the cell with 4.18 guests per nm². The clean boundary has the same cutoffs, in its own repeat.", "structure_found_by": "The clean boundary is flat, ordered and at 0 K. 1,447 trials on interatomic potentials, ranked by the learned potential PET-MAD, proposed its forms. r²SCAN relaxed the best in a periodic bicrystal, whose boundaries are about 13 Å apart, and this is the lowest that ended soundly, or the simplest that ties with it. It was then set between two perfect crystals at r²SCAN's lattice, which were held at the offset of that bicrystal's grains, and r²SCAN relaxed the 19 Å between them again, in a slab with about 7 Å or more of each. At 1.39 guests per nm², a learned potential proposed the guest's sites, r²SCAN relaxed 6 of them, and the lowest sound one was taken. Each denser cell starts from that site in a smaller repeat, with no new search, so it needn't be the lowest form at its coverage, and whether it would form wasn't calculated. Every cell was relaxed as a bicrystal with guests at one of its two boundaries, whose grains could part and slide, and then between perfect crystals as the clean one was. The guests are an ordered array, and not a random one. The dilute guest had no moment over 0.1 μB, so no cell has spin.", "tests": "On 15 ordered grain boundaries in 11 conductors, 25 Å of each crystal in the slab changed the resistance by at most 0.5%. Relaxing a region about 10 Å thicker around each of those boundaries changed its resistance by at most 2%. As a second code, SIESTA with TBtrans repeated 200 of our smaller ordered boundaries in PBEsol, on the same structures and by the same formula. Of those, 95 had a guest, and 183 were drawn at random. It gave no result on 2 more. Our DFT code's whole resistance differed from SIESTA's by a median 1.3%, and by at most 20%. In seven null tests, in which the guest was the host's own atom in a shaken supercell, the resistance came within 1.5% of the clean boundary's, and our margin for a real change is twice that. Without the refined run, what the guests add in the main method moved by a median 0.2% of the clean boundary's resistance, and by at most 3%, in 51 cells of 19 cases. A null test at copper's coherent twin was then 3.6% off, so without that run the margin is 7% at a boundary that reflects under a tenth.", "lab_check": "We found no usable measurement of what a known amount of an impurity adds to a boundary's resistance. On elemental metals' clean boundaries this method missed its lab check, as in earlier studies, since real polycrystals resisted up to several times as much.", "the_dilute_site": {"about": "In r²SCAN, PBEsol and RPBE, on r²SCAN's structures, scaled to each method's lattice, at a fixed length and at 0 K. A negative energy favours the boundary over the guest's lowest site in the bulk. In 20 tests, twice the area moved such an energy by about 0.04 eV on average (3 to 6% of the mean size), and by 0.2 eV at most. The lab check above isn't of these energies.", "sort": "an added atom", "distance_from_the_boundary's_plane_A": 0.0, "segregation_energy_eV": {"r²SCAN": -1.56, "PBEsol": -1.63, "RPBE": -1.45}}, "by_coverage": [{"guests_per_nm2": 1.39, "guests'_spacing_along_their_rows_and_between_those_A": [8.1, 8.9], "doubts": ["Some of these results are doubtful; see the notes after them."], "results": {"r²SCAN": {"specific_resistance_fOhm_m2": 0.448, "conductance_per_fOhm_m2": 0.8979, "perfect_crystal's_ballistic_conductance_per_fOhm_m2": 1.5, "percent_of_channels_reflected": 40.2, "program's_estimate_of_the_k_sum's_error_in_the_conductance_percent": 0.7}, "PBEsol": {"specific_resistance_fOhm_m2": 0.452, "conductance_per_fOhm_m2": 0.8915, "perfect_crystal's_ballistic_conductance_per_fOhm_m2": 1.49, "percent_of_channels_reflected": 40.3, "program's_estimate_of_the_k_sum's_error_in_the_conductance_percent": 0.7}, "LAK": {"specific_resistance_fOhm_m2": 0.448, "conductance_per_fOhm_m2": 0.8995, "perfect_crystal's_ballistic_conductance_per_fOhm_m2": 1.51, "percent_of_channels_reflected": 40.3, "program's_estimate_of_the_k_sum's_error_in_the_conductance_percent": 0.7}}, "clean_boundary's_specific_resistance_fOhm_m2": {"r²SCAN": 0.466, "PBEsol": 0.472, "LAK": 0.466}, "added_resistance_fOhm_m2": {"r²SCAN": -0.018, "PBEsol": -0.02, "LAK": -0.018}, "added_as_percent_of_the_clean": {"r²SCAN": -4, "PBEsol": -4, "LAK": -4}, "agreement": "All 3 methods with a value have it lower the resistance, by 4%.", "in_r²SCAN": {"guest's_neighbours_within_1.25_times_its_shortest_bonds_A": {"Ru": [2.07, 2.07, 2.07, 2.07, 2.12, 2.12, 2.46]}, "widening_over_the_clean_boundary_A": 0.07, "grains'_slide_from_the_start_A": 0.0, "largest_change_in_a_distance_under_3.5_A_from_the_start_A": 0.01, "guest's_Bader_charge_e": -0.11}, "notes_on_the_results": {"doubts": ["In r²SCAN and PBEsol and LAK this cell or the clean one lacks the second, refined self-consistent run, so their difference is less sure.", "In the transmission's longer slab r²SCAN leaves a force of 0.16 eV/Å on a relaxed atom."]}}, {"guests_per_nm2": 4.18, "guests'_spacing_along_their_rows_and_between_those_A": [2.7, 8.8], "doubts": ["Some of these results are doubtful; see the notes after them."], "results": {"r²SCAN": {"specific_resistance_fOhm_m2": 0.479, "conductance_per_fOhm_m2": 0.8736, "perfect_crystal's_ballistic_conductance_per_fOhm_m2": 1.5, "percent_of_channels_reflected": 41.8, "program's_estimate_of_the_k_sum's_error_in_the_conductance_percent": 0.7}, "PBEsol": {"specific_resistance_fOhm_m2": 0.479, "conductance_per_fOhm_m2": 0.8707, "perfect_crystal's_ballistic_conductance_per_fOhm_m2": 1.49, "percent_of_channels_reflected": 41.7, "program's_estimate_of_the_k_sum's_error_in_the_conductance_percent": 0.7}, "LAK": {"specific_resistance_fOhm_m2": 0.484, "conductance_per_fOhm_m2": 0.8712, "perfect_crystal's_ballistic_conductance_per_fOhm_m2": 1.51, "percent_of_channels_reflected": 42.1, "program's_estimate_of_the_k_sum's_error_in_the_conductance_percent": 0.7}}, "clean_boundary's_specific_resistance_fOhm_m2": {"r²SCAN": 0.466, "PBEsol": 0.472, "LAK": 0.466}, "added_resistance_fOhm_m2": {"r²SCAN": 0.012, "PBEsol": 0.007, "LAK": 0.017}, "added_as_percent_of_the_clean": {"r²SCAN": 3, "PBEsol": 2, "LAK": 4}, "agreement": "The change is within our margin of 3% in some of the methods.", "in_r²SCAN": {"guest's_neighbours_within_1.25_times_its_shortest_bonds_A": {"Ru": [2.09, 2.09, 2.09, 2.09, 2.12, 2.12, 2.56]}, "widening_over_the_clean_boundary_A": 0.2, "grains'_slide_from_the_start_A": 0.01, "largest_change_in_a_distance_under_3.5_A_from_the_start_A": 0.13, "guest's_Bader_charge_e": -0.05}, "notes_on_the_results": {"doubts": ["In r²SCAN and PBEsol and LAK this cell or the clean one lacks the second, refined self-consistent run, so their difference is less sure.", "In the transmission's longer slab r²SCAN leaves a force of 0.16 eV/Å on a relaxed atom."]}}], "the_boundary": {"about": "In r²SCAN, for the clean boundary in the periodic bicrystal. A bond joins atoms within 3.24 Å. An atom is disturbed if its neighbours lie, as a root mean square, over a tenth of the shortest bond from their places in either grain.", "lattice_constants_A": [2.704, 2.704, 4.262], "energy_J_m2": 1.03, "excess_volume_A3_per_A2": 0.12, "repeat's_area_A2": 23.9, "the_boundary's_plane_is": "a mirror", "disturbed_atoms_per_nm2": 25.1, "net_bonds_missing_per_nm2": 12.5, "shortest_distances_A": {"bicrystal": {"Ru–Ru": 2.35}, "bulk": {"Ru–Ru": 2.64}}}, "structure_at_4.18_guests_per_nm2": {"guest's_place_among_the_atoms_between_counted_from_0": 18, "repeat_in_the_plane_A": [[2.7041, 0.0, 0.0], [-1.352, 8.8405, 0.0]], "lower_crystal": {"fills_the_heights_below_A": 2.881, "vectors_A": [[-2.7041, 0.0, 0.0], [-1.3521, -8.8405, 0.0], [0.0, -4.1101, 1.1291]], "atoms_A": [["Ru", -1.353, 9.457, 4.481], ["Ru", -0.001, 7.609, 5.798]]}, "atoms_between_A": [["Ru", -0.001, 4.728, 3.361], ["Ru", 1.351, 6.987, 3.54], ["Ru", -0.001, 0.617, 4.473], ["Ru", 1.351, 2.88, 4.667], ["Ru", 1.351, 5.348, 5.613], ["Ru", -0.001, 7.612, 5.807], ["Ru", 1.351, 1.239, 6.732], ["Ru", -0.001, 3.503, 6.918], ["Ru", -0.001, 5.985, 7.878], ["Ru", 1.351, 8.235, 8.052], ["Ru", -0.001, 1.838, 8.972], ["Ru", 1.351, 4.141, 9.173], ["Ru", 1.351, 6.634, 10.164], ["Ru", -0.001, 8.83, 10.364], ["Ru", 1.351, 2.438, 11.201], ["Ru", -0.001, 4.809, 11.351], ["Ru", -0.001, 0.567, 12.634], ["Ru", -0.001, 7.148, 12.634], ["B", -0.001, 3.126, 12.634], ["Ru", -0.001, 4.809, 13.917], ["Ru", 1.351, 2.438, 14.068], ["Ru", -0.001, 8.829, 14.905], ["Ru", 1.351, 6.634, 15.105], ["Ru", 1.351, 4.141, 16.095], ["Ru", -0.001, 1.838, 16.296], ["Ru", 1.351, 8.234, 17.217], ["Ru", -0.001, 5.984, 17.39], ["Ru", -0.001, 3.503, 18.35], ["Ru", 1.351, 1.239, 18.537], ["Ru", -0.001, 7.612, 19.461], ["Ru", 1.351, 5.348, 19.655], ["Ru", 1.351, 2.88, 20.601], ["Ru", -0.001, 0.617, 20.795], ["Ru", 1.351, 6.987, 21.729], ["Ru", -0.001, 4.728, 21.907]], "upper_crystal": {"fills_the_heights_above_A": 22.387, "vectors_A": [[2.7041, 0.0, 0.0], [1.3521, 8.8405, 0.0], [0.0, 4.1101, 1.1291]], "atoms_A": [["Ru", -0.001, 7.608, 19.47], ["Ru", -1.353, 9.457, 20.788]]}}, "run_times": ["r²SCAN relaxation between two leads, in our DFT code (58 atoms): 13 s on one H200.", "r²SCAN relaxation of a bicrystal and its third vector, in our DFT code, 2 runs (132 to 133 atoms): 54 to 311 s each on 32 vCPUs (AMD EPYC, AMD EPYC 9755).", "r²SCAN relaxation between two leads, in our DFT code, 2 runs (59 to 175 atoms): 95 to 604 s each on 32 vCPUs (AMD EPYC 9755).", "r²SCAN transmission in our DFT code, 3 runs (86 to 259 atoms): 397 to 9,445 s each on 32 vCPUs (AMD EPYC, AMD EPYC 9755).", "PBEsol transmission in our DFT code, 3 runs (86 to 259 atoms): 585 to 8,874 s each on 32 vCPUs (AMD EPYC 9755, Intel Xeon).", "LAK transmission in our DFT code, in which at least one calculation stopped for want of memory (259 atoms): 1,625 s on 32 vCPUs (Intel Xeon).", "LAK transmission in our DFT code (259 atoms): 448 s on one H100.", "LAK transmission in our DFT code, 2 runs (86 to 87 atoms): 2,266 to 3,143 s each on 32 vCPUs (AMD EPYC 9755).", "r²SCAN relaxation of a bicrystal and its third vector, in our DFT code, 2 runs (44 to 45 atoms): 81 to 147 s each on 16 vCPUs (AMD EPYC 9755, Intel Xeon)."]}